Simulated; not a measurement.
{"formula": "Li3Ru2O6", "space_group": "C2/m", "property": "refractive index and optical absorption", "method": {"name": "r²SCAN by independent particles, moved to HSE06's gap, without excitons, local fields, phonons or spin–orbit coupling", "program": "dft", "known_error": "We have no test on magnets, and in our tests on 54 other crystals with direct gaps over 1.2 eV, it missed the refractive index measured below the gap by 3% on average."}, "notes": ["The onsets share the error of HSE06's gap. In our one test on a magnet of a 4d or 5d metal HSE06's gap was about 2 eV wider than the measured one, and in 44 magnetic insulators of 3d metals it missed by 0.7 eV on average.", "The remaining notes are on the crystal's structure and ground state.", "r²SCAN can choose the wrong magnetic order, or give one to a crystal that really has none."], "caution": "Some of these results are doubtful; see the notes after them.", "values": {"refractive_index_at_long_wavelengths": 3.1, "electronic_permittivity": 10.1, "refractive_index_at_589_nm": 2.18, "refractive_index_at_589_nm_by_polarisation": {"at 36° from a": 0.14, "nearly perpendicular to the ab plane": 2.51, "at 36° from b": 3.89}, "birefringence_at_long_wavelengths": 1.677, "birefringence_at_589_nm": 3.754, "abbe_number": null, "onset_of_direct_absorption_at_1_per_μm_eV": 1.53, "onset_above_band_gap_eV": 0.06, "onset_of_direct_absorption_at_10_per_μm_eV": 1.53, "direct_absorption_at_589_nm_per_μm": 15, "efficiency_of_an_ideal_solar_cell_0.5_μm_thick_by_direct_absorption_percent": 30.3}, "structure": {"cell": {"a": 5.104, "b": 8.488, "c": 5.066, "beta": 106.85}, "sites": [["Li", "2a", 0, 0, 0], ["Li", "4h", 0, 0.1654, 0.5], ["Ru", "4g", 0, 0.3519, 0], ["O", "4i", 0.2554, 0, 0.7472], ["O", "8j", 0.2321, 0.1807, 0.2121]], "relaxed_in": "r²SCAN", "starting_structure": "a calculated one from the Open Quantum Materials Database"}, "ground_state": {"method": "r²SCAN", "program": "dft", "energy_above_hull_meV_per_atom": 60, "magnetic_order": "antiferromagnetic"}, "notes_on_the_results": {"notes": ["Every transition is moved up by 1.25 eV, which makes the least direct gap 1.53 eV, as in HSE06. The band gap in HSE06 is 1.47 eV, and without phonons nothing is absorbed between the two.", "The transition across r²SCAN's least direct gap is weak: its Kane energy 2|p|²/m is 0.09 eV, as a mean over polarisations. No transition at that point up to 3.0 eV higher has a mean Kane energy of 1 eV. But absorption is strong just above that gap, so the transition across the least direct gap doesn't describe the edge.", "Some polarisation reaches 1 per μm at 1.53 eV, and at 1.72 eV all of them do, a spread of 0.19 eV. The first polarisation lies at 30° from a and the last at 28° from c, 90° apart.", "Up to 9 eV, the mean ε₂, smoothed by 0.1 eV, has 5 peaks, of which the lowest in energy and the most prominent are 23 at 1.6 eV, 8.0 at 2.8 eV, 7.5 at 4.0 eV and 9.4 at 7.6 eV.", "Light of 589 nm lies above the direct gap, so the index there is the real part of a complex one, which we haven't tested and which can change fast with the wavelength. The mean index rises by 0.2839 from 656 to 486 nm, for an Abbe number of 4.2, which doesn't count, since the crystal absorbs at or near those wavelengths.", "The mean indices, the absorption, its onsets and the efficiency are from n and k averaged over the three principal polarisations, whose permittivities are the eigenvalues of the complex tensor. The electronic permittivity is the mean of those eigenvalues in the static limit, and so needn't be the mean index squared. At 589 nm the three polarisations have indices of 0.14, 2.51 and 3.89, and coefficients 4πk/λ of 43, 0.59 and 2.9 per μm. The onsets that are given for single polarisations are for linear ones, which needn't be these. Where the polarisations differ much, a real film or powder can be far from their mean, depending on its grains' size and orientation. For the first polarisation, ε₁ is negative, and a flat face would reflect 90% of the light, so the coefficient says how fast light dies away inside the crystal, and not how much of a beam is absorbed. Strong transitions at lower photon energies push at least one polarisation's ε₁ near or below zero there. Local fields and those transitions' lifetimes would move and weaken that resonance, so the values at this wavelength are only rough.", "Sunlight (AM1.5G) offers 30.0 mA/cm² above the band gap of 1.47 eV, of which a film 500 nm thick on a mirror, with no reflection at its front, absorbs 28.0 by direct transitions. With only the radiative loss of a perfect absorber with that gap, a film's efficiency would be 30.3%. That is as uncertain as the absorption near the edge.", "The shift exceeds the gap that it corrects, so the strength of the absorption near the edge is uncertain. Where that absorption is strong, the index is uncertain too, even at long wavelengths. In a magnet one shift for all transitions is crude, and those within an ion's own shell, which colour many such crystals, are missing. Its magnetic order, with its orbitals, has less symmetry than the given structure, and so adds to any difference between polarisations. Domains, or warmth, would average that part out.", "HSE06 can hold up moments and open a false gap in a compound of a 4d or 5d metal that is really a metal, as many ruthenates and molybdates are.", "The remaining notes are on the crystal's structure and ground state.", "The pattern of the opposed spins is in doubt, since the order that was lowest in rougher runs seems to lack a change of structure by which the ground state gained.", "In its magnetic order, a distortion strains the crystal by up to 0.6% and shifts atoms by up to 0.03 Å, which is averaged out in the structure that is given.", "Without a U, the gap in r²SCAN of a compound with moments on an open d shell can be several times too narrow.", "The ground state leaves out spin–orbit coupling, which is strong on Ru, and can change or remove the moments, and with them the order and any gap."]}, "run_times": {"this_property": ["HSE06 single point with band energies, 2 runs (22 atoms, 32 k-points, bands at 5 k-points, spin-polarised): 46 s to 1.9 min each on 16 vCPUs (Intel Xeon).", "PBEsol+U single point, 6 runs (22 atoms, 12 k-points, spin-polarised): 7 to 14 s each on 4 vCPUs (Intel Xeon), summing to 61 s.", "PBEsol+U search for the lowest filling of the orbitals (22 atoms, 12 k-points, spin-polarised, light settings): 93 s on 4 vCPUs (Intel Xeon).", "r²SCAN single point with independent-particle optics (22 atoms, 256 k-points, 150 bands, k·p interpolation between the k-points, spin-polarised): 2.1 min on 16 vCPUs (Intel Xeon).", "r²SCAN single point with independent-particle optics (22 atoms, 256 k-points, 1 k-point for the optics, 45 empty bands, spin-polarised): 52 s on 16 vCPUs (Intel Xeon).", "Together these used 1.7 vCPU-hours."]}}